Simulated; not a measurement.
{"material": "amorphous In₅₀Sn₅₀ oxide", "family": "amorphous oxide semiconductors", "design": {"base": "In", "second": "Sn", "second_percent": 50, "third": null, "third_percent": 0, "fourth": null, "fourth_percent": 0}, "nominal_atomic_percent": {"In": 18.18, "O": 63.64, "Sn": 18.18}, "method": "One cell of this glass, which learned potentials quenched from the melt and DFT then relaxed. One cell's values scatter about the glass's. Springs kept the hot anions from pairing. So fast a quench leaves more disorder than a real glass has, and the composition may really crystallise or unmix. VASP then calculated the cells in r²SCAN+rVV10 at one k-point, without spin. A cell counts as relaxed if no force is over 0.15 eV/Å. A learned potential proposes how the ions follow a strain or a field, and directions in which it slides are pinned. That can leave one cell's modulus a fifth too high. The moduli are Voigt's averages, an upper bound. Neighbours are counted within 1.32 times the cation's usual distance to its three nearest anions, and their means are over the cations. The mean bond length averages each kind of bond's median. The formation energy is from the elements' crystals and molecules, whose runs had their own cutoff and k-meshes, with no correction. The electrons' responses are plain r²SCAN's. The spectrum is of independent electrons on a finer mesh, with the empty bands raised by HSE06's shift. Tauc's line is fitted where α is 30,000 to 200,000 per cm, and no gap is given where it ends well below the cells' lowest transitions. The index is at 633 nm, from ε∞ in a finite field, with that spectrum's dispersion.", "check_against_measurements": {"summary": "Against measurements on dense films and bulk glasses of oxides and oxynitrides, this method's mean error, and its root-mean-square error in a change, were: density 1% low and 5% (45 cases); Young's modulus 18% low and 21% (29 cases); index 1% high and 3% (34 cases); dielectric constant κ 3% low and 37% (76 cases); Tauc gap 13% low and 23% (31 cases, and 1 with no value). Over amorphous materials of all sorts, they were 1% high and 2% for 50 bond lengths, and 1% high and 13% for 53 coordination numbers. No formation energy or thermal conductivity was compared.", "properties": {"density": {"bar": "met", "least_change_taken_as_resolved": "12%"}, "Young's modulus": {"bar": "missed, with an error in a change of 21% (23% among films), against a bar of 11% and 64% for predicting no change", "least_change_taken_as_resolved": "26%"}, "refractive index": {"bar": "missed, with an error in a change of 4.1% among films, against a bar of 3.5% and 19% for predicting no change", "least_change_taken_as_resolved": "7%"}, "dielectric constant κ": {"bar": "missed, with an error in a change of 37% (45% among films), against a bar of 15% and 90% for predicting no change", "least_change_taken_as_resolved": "57%"}, "mean bond length": {"bar": "missed, with an error in a change of 2.7% among films, against a bar of 2% and 22% for predicting no change", "least_change_taken_as_resolved": "4%"}, "mean coordination number": {"bar": "missed, with an error in a change of 13% (15% among films), against a bar of 10% and 69% for predicting no change", "least_change_taken_as_resolved": "17%"}}}, "atoms_in_the_cell": {"In": 18, "O": 63, "Sn": 18}, "density_g_per_cm3": 6.765, "youngs_modulus_gpa": 119.443, "mean_coordination": 5.861, "mean_bond_length_angstrom": 2.109, "formation_energy_ev_per_atom": -1.774, "bulk_modulus_gpa": 125.881, "shear_modulus_gpa": 44.507, "failures": [], "structure_from_the_learned_potential": {"cubic_cell_side_angstrom": 10.871, "positions_angstrom": {"In": [[3.283, 7.098, 3.651], [4.785, 1.272, 7.73], [10.62, 2.396, 4.18], [9.078, 10.098, 5.157], [7.036, 9.493, 2.482], [6.528, 4.214, 7.998], [1.483, 8.096, 6.408], [4.416, 0.978, 3.872], [7.84, 5.316, 1.844], [1.634, 9.705, 2.739], [7.09, 3.644, 5.114], [7.126, 7.052, 5.15], [9.148, 1.838, 7.896], [1.312, 5.709, 8.705], [5.003, 4.089, 2.694], [0.419, 4.855, 1.348], [4.325, 6.072, 6.546], [9.128, 7.744, 8.2]], "O": [[10.834, 6.696, 7.277], [2.584, 4.13, 9.252], [8.004, 3.252, 9.293], [1.55, 10.047, 7.341], [6.053, 0.872, 1.327], [5.512, 10.229, 7.145], [6.924, 5.65, 10.633], [10.588, 8.652, 5.463], [7.989, 0.687, 9.253], [1.063, 3.668, 2.954], [3.711, 5.141, 4.255], [5.392, 3.137, 9.618], [5.462, 0.491, 9.627], [0.54, 0.83, 2.258], [9.351, 4.382, 0.76], [0.012, 4.074, 5.479], [6.631, 5.257, 3.492], [3.553, 0.392, 5.714], [5.086, 7.541, 4.834], [6.286, 5.356, 6.131], [7.203, 8.484, 9.25], [8.715, 3.072, 3.658], [8.242, 8.381, 3.945], [5.509, 10.097, 4.024], [2.802, 1.525, 8.045], [3.193, 0.142, 2.174], [8.242, 0.412, 6.644], [2.969, 9.67, 10.277], [8.638, 1.729, 0.84], [7.627, 7.555, 1.431], [4.358, 6.864, 10.616], [3.738, 4.569, 1.162], [2.744, 8.045, 1.956], [7.868, 8.571, 6.654], [2.596, 8.956, 4.526], [9.598, 6.921, 10.182], [4.982, 5.537, 8.459], [8.503, 3.44, 6.646], [1.245, 6.438, 4.311], [3.118, 1.644, 0.02], [1.441, 6.065, 0.058], [6.015, 2.387, 3.86], [10.475, 4.449, 8.698], [8.828, 9.798, 0.848], [0.507, 0.615, 10.108], [8.237, 5.785, 8.032], [1.761, 7.768, 8.947], [3.569, 2.602, 2.993], [8.228, 0.178, 3.348], [8.995, 6.03, 5.136], [1.961, 2.453, 5.12], [9.917, 6.346, 2.274], [3.529, 8.008, 6.853], [6.712, 3.395, 1.378], [5.844, 2.695, 6.74], [2.36, 5.383, 6.701], [0.342, 1.988, 7.847], [0.876, 2.982, 0.378], [9.92, 9.556, 8.614], [0.613, 8.958, 0.296], [10.816, 0.63, 5.219], [10.66, 8.786, 2.744], [5.509, 9.166, 0.954]], "Sn": [[4.342, 10.816, 0.371], [9.755, 8.03, 0.989], [6.822, 1.937, 10.491], [4.298, 4.753, 10.175], [0.942, 9.678, 9.224], [4.419, 9.364, 5.628], [1.596, 0.997, 6.453], [1.652, 2.329, 9.477], [9.743, 5.022, 6.763], [2.539, 7.76, 0.014], [10.206, 7.286, 4.073], [2.149, 2.138, 1.738], [7.514, 1.878, 2.557], [10.09, 0.423, 0.744], [1.885, 4.48, 4.923], [8.852, 5.032, 9.85], [6.263, 7.599, 10.735], [7.305, 10.075, 8.009]]}}, "structure_relaxed_by_dft": {"cubic_cell_side_angstrom": 10.856, "positions_angstrom": {"In": [[3.268, 7.078, 3.626], [4.787, 1.269, 7.722], [10.579, 2.39, 4.157], [9.101, 10.078, 5.138], [7.022, 9.492, 2.484], [6.518, 4.223, 7.998], [1.512, 8.074, 6.445], [4.407, 0.988, 3.873], [7.834, 5.297, 1.85], [1.624, 9.707, 2.793], [7.076, 3.648, 5.111], [7.12, 7.041, 5.123], [9.141, 1.835, 7.9], [1.304, 5.7, 8.694], [4.989, 4.089, 2.691], [0.432, 4.859, 1.362], [4.328, 6.073, 6.532], [9.109, 7.715, 8.189]], "O": [[10.801, 6.676, 7.27], [2.584, 4.128, 9.225], [7.992, 3.235, 9.289], [1.518, 10.04, 7.327], [6.04, 0.863, 1.343], [5.537, 10.222, 7.124], [6.902, 5.632, 10.605], [10.61, 8.626, 5.456], [7.972, 0.674, 9.25], [1.058, 3.647, 2.961], [3.717, 5.13, 4.254], [5.381, 3.142, 9.616], [5.442, 0.498, 9.628], [0.521, 0.834, 2.252], [9.348, 4.364, 0.769], [0.026, 4.037, 5.482], [6.614, 5.265, 3.492], [3.549, 0.371, 5.703], [5.082, 7.532, 4.801], [6.284, 5.363, 6.128], [7.169, 8.452, 9.213], [8.69, 3.095, 3.642], [8.244, 8.373, 3.931], [5.507, 10.088, 4.005], [2.805, 1.502, 8.056], [3.177, 0.138, 2.187], [8.272, 0.411, 6.621], [2.947, 9.67, 10.26], [8.622, 1.727, 0.84], [7.599, 7.531, 1.435], [4.341, 6.869, 10.609], [3.714, 4.583, 1.167], [2.719, 8.057, 1.953], [7.874, 8.547, 6.629], [2.594, 8.912, 4.549], [9.577, 6.904, 10.171], [4.958, 5.54, 8.443], [8.495, 3.414, 6.626], [1.239, 6.374, 4.216], [3.102, 1.64, 0.025], [1.43, 6.074, 0.052], [6.009, 2.383, 3.866], [10.467, 4.416, 8.692], [8.783, 9.771, 0.856], [0.477, 0.635, 10.084], [8.223, 5.755, 8.025], [1.736, 7.773, 8.914], [3.57, 2.6, 2.966], [8.242, 0.191, 3.345], [8.989, 6.004, 5.123], [2.059, 2.476, 5.159], [9.898, 6.332, 2.268], [3.574, 8.018, 6.881], [6.691, 3.395, 1.377], [5.819, 2.711, 6.731], [2.332, 5.455, 6.67], [0.349, 1.98, 7.822], [0.881, 3.002, 0.373], [9.871, 9.548, 8.617], [0.576, 8.96, 0.283], [0.002, 0.621, 5.168], [10.647, 8.771, 2.741], [5.496, 9.152, 0.949]], "Sn": [[4.325, 10.801, 0.379], [9.728, 8.009, 0.995], [6.806, 1.929, 10.48], [4.29, 4.755, 10.164], [0.921, 9.684, 9.206], [4.437, 9.347, 5.618], [1.615, 1.007, 6.441], [1.648, 2.334, 9.461], [9.732, 4.996, 6.751], [2.524, 7.766, 0.008], [10.208, 7.26, 4.07], [2.133, 2.133, 1.735], [7.498, 1.878, 2.555], [10.062, 0.403, 0.743], [1.89, 4.469, 4.912], [8.845, 5.007, 9.844], [6.251, 7.586, 10.718], [7.33, 10.056, 7.983]]}}, "run_times": ["melt and quench on the learned potential PET-MAD-S 1.6 (99 atoms): 2,568 s on 16 vCPUs (Intel Xeon).", "r²SCAN+rVV10 relaxation in VASP, 6 runs (99 atoms): 443 to 824 s each on 16 vCPUs (AMD EPYC, Intel Xeon).", "r²SCAN response to a field in VASP, 4 runs (99 atoms): 1,571 to 3,548 s each on 16 vCPUs (AMD EPYC, Intel Xeon).", "r²SCAN+rVV10 force constants in VASP, 4 runs (99 atoms): 735 to 1,590 s each on 16 vCPUs (AMD EPYC, Intel Xeon).", "r²SCAN+rVV10 elastic constants in VASP, 6 runs (99 atoms): 1,130 to 2,196 s each on 16 vCPUs (AMD EPYC, Intel Xeon).", "HSE06 levels in VASP, 4 runs (99 atoms): 212 to 266 s each on 16 vCPUs (AMD EPYC, Intel Xeon).", "r²SCAN optical spectrum in VASP, 4 runs (99 atoms): 1,268 to 2,142 s each on 16 vCPUs (AMD EPYC, Intel Xeon).", "melt and quench on the learned potential PET-MAD-S 1.6 (with VASP's single points, to correct its pressure), 5 runs (99 atoms): 3,152 to 8,087 s each on 16 vCPUs (AMD EPYC)."]}